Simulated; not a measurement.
{"formula": "La4GeSb2Se", "space_group": "P2/m", "property": "optical response and colour of a metal", "method": {"name": "r²SCAN+rVV10", "program": "dft", "known_error": "In our tests on 21 metals, its reflectance near 633 nm missed the measured one by 4 percentage points in the median, but by 19 to 28 in copper, TiN and AuAl₂, and in an earlier test by 38 in VN."}, "notes": ["The spectrum is that of independent particles, without local fields or spin–orbit coupling. The free electrons' damping isn't calculated, but taken as 0.1 eV. The transitions between bands are smeared by 0.1 eV, and their lifetimes, which would smooth peaks and dips, are left out.", "A reflectance is a flat surface's at normal incidence, and the colour is that of its mirror reflection in daylight. They and ε are means over polarisations. The film is free-standing and has that mean ε, and the sunlight is AM1.5G. The sphere is far smaller than the wavelength, and a value for a range is a mean over photon energy. The dip is the lowest clear local minimum from 390 to 750 nm, and its place is only rough.", "r²SCAN+rVV10 misplaces the f levels of La, so the transitions from or to them are unreliable."], "structure": {"cell": {"a": 7.77, "b": 4.494, "c": 7.799, "beta": 109.35}, "sites": [["La", "2m", 0.2469, 0, 0.7604], ["La", "2n", 0.2421, 0.5, 0.2369], ["Ge", "1a", 0, 0, 0], ["Sb", "1f", 0, 0.5, 0.5], ["Sb", "1g", 0.5, 0, 0.5], ["Se", "1e", 0.5, 0.5, 0]], "relaxed_in": "r²SCAN+rVV10", "starting_structure": "a calculated one from the Alexandria database"}, "values": {"unscreened_plasma_energy_of_free_electrons_eV": null, "polarisation_of_plasmon_and_onset": "none, as they are those of the mean ε", "lowest_plasmon_eV": null, "interband_onset_eV": null, "reflectance_percent": {"450 nm": 34, "550 nm": 33, "633 nm": 33, "650 nm": 33}, "permittivity_at_633_nm": {"ε1": 6.2, "ε2": 8.3}, "dip_in_reflectance": {"wavelength_nm": 570, "reflectance_percent": 32}, "interband_ε2": {"0.5 eV": 25, "0.75 eV": 16, "1 eV": 12, "1.25 eV": 11, "1.5 eV": 11, "2 eV": 8.1, "3 eV": 9.4, "5 eV": 9.8}, "colour_CIELAB": {"L*": 64, "a*": 0, "b*": -2, "C*": 2}, "sunlight_absorbed_by_an_opaque_piece_percent": 63, "daylight_through_a_10_nm_film_percent": 45, "width_of_hyperbolic_range_eV": 0.0, "absorption_of_a_small_sphere_in_water_um2_per_um3": {"400 to 700 nm": 13, "700 to 1350 nm": 6.8}, "mean_interband_ε2_from_800_to_2500_nm": 14}, "ground_state": {"method": "r²SCAN+rVV10", "program": "dft", "energy_above_hull_meV_per_atom": 19, "magnetic_order": "none"}, "notes_on_the_results": {"notes": ["In this method it is a semimetal, whose few free carriers depend on how the Fermi level is smeared. Their plasma energy comes out about 1.4 eV (1.5 at 32° from c, 1.4 along b and 1.4 at 51° from a), which is too rough to count as a value, and the plasmon gets none either.", "Up to 8 eV, the mean ε₂ of the transitions between bands has a local peak of 10 at 3.2 eV. It is already over 1 at 0.3 eV, the lowest energy that is looked at, so no onset is given.", "At 633 nm, depending on the polarisation, the reflectance runs from 32 to 34%, a contrast of 3 points by the unrounded values.", "The absorption of a small sphere of it in water has no strong, clear peak between 0.5 and 5 eV, but rises to 43 μm² per μm³ by 5 eV. The sphere's plasmon needs ε₁ near −3.5 and a small ε₂.", "From 5.09 eV to 5.62 eV, ε₁ is negative for one polarisation and positive for another. But to count as hyperbolic it has to be larger in size than ε₂ in both, and no such range is 0.05 eV wide. Within that stretch it comes nearest at 5.14 eV, where ε is −1.1 + 10i at 22° from c and 0.82 + 8.7i at 41° from a."]}, "run_times": {"this_property": ["r²SCAN+rVV10 single point with independent-particle optics (8 atoms, 240 k-points, 120-point k-mesh for the optics, 170 bands, k·p interpolation between the k-points): 36 s on 16 vCPUs (AMD EPYC)."]}}